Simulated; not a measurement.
{"formula": "LiMnIrH6", "space_group": "F-43m", "property": "magnetocrystalline anisotropy and orbital moments", "method": {"name": "r²SCAN with spin–orbit coupling, in the projected form, by second variation", "program": "dft", "known_error": "On insulators with first-row d³ or high-spin d⁵ ions in our tests, it missed the measured anisotropy by up to 0.35 meV per magnetic atom. On eight of those in the DFT code, second variation missed by up to 0.13 meV, which was half of that crystal's measured value, and gave the wrong sign for one with a tiny anisotropy. r²SCAN has no unique form for spins that can tilt. On 60 random magnets with small cells, in the DFT code but with older PAW data and coarser k-meshes, the spin–orbit part in its multicollinear form, which we trust less, differed from the projected form's by a median of 21%, and had the other sign for 6. In the projected form, second variation came within 10% of self-consistent runs for 56 of the 58 of those that had both."}, "notes": ["These values belong to the calculated collinear order, which may well not be the real one, and another order would have others.", "With so heavy an element, second variation can be a third off a self-consistent result.", "None of the insulators with first-row d³ or high-spin d⁵ ions that we set against measurement had a measured anisotropy over 0.3 meV per magnetic atom. Where the calculated one was larger, PBE and r²SCAN have differed by as much as a factor of two or three.", "The anisotropy is for 0 K, and includes the dipolar energy. We haven't tested the orbital moments against measurements.", "The remaining notes are on the crystal's structure and ground state.", "With spin–orbit coupling a gap in r²SCAN is usually too narrow, so it needn't be nearer the real one than the gap without.", "r²SCAN can choose the wrong magnetic order, or give one to a crystal that really has none."], "caution": "Some of these results are doubtful; see the notes after them.", "structure": {"cell": {"a": 6.591}, "sites": [["Li", "4a", 0, 0, 0], ["Mn", "4b", 0.5, 0.5, 0.5], ["Ir", "4c", 0.25, 0.25, 0.25], ["H", "24g", 0.501, 0.25, 0.25]], "relaxed_in": "r²SCAN", "starting_structure": "a calculated one, made by putting other elements into a structure from the Materials Project or the Crystallography Open Database and relaxing it with the learned potential PET-OMat"}, "values": {"anisotropy_constant_MJ_per_m3": 0.59, "anisotropy_energy_meV_per_magnetic_atom": 0.26, "easy_axis": "c", "direction_is_clear_of_the_known_error": false, "orbital_moments_μB": {"spins along c": {"Mn": 0.023}, "spins along a": {"Mn": 0.021}}}, "ground_state": {"method": "r²SCAN", "program": "dft", "energy_above_hull_meV_per_atom": 0, "magnetic_order": "antiferromagnetic"}, "notes_on_the_results": {"notes": ["In the calculated order, spins are opposed in 2/3 of the Mn–Mn pairs at 4.66 Å and in none at 6.59 Å. The real crystal's pattern can be another.", "Spin–orbit coupling is added to the collinear state by second variation. In r²SCAN the spin moments within atomic spheres are Mn ±4.26 μB. Without spin–orbit coupling, and on a rough k-mesh, the gap is about 2.7 eV.", "The easy axis comes out as c. Spins at right angles to it, along a, cost 0.263 meV per magnetic atom more, so K = 0.59 MJ/m³. In our tests on insulators semilocal functionals have missed by as much as this K, so which direction is easiest is in some doubt. The order has less symmetry than the crystal, and this is for the domain whose spins are reversed by the shortest step along [011] and kept by that along [110].", "In meV per magnetic atom, the energy along a less that along c is made of +0.318 from spin–orbit coupling in second variation and −0.055 from the dipolar fields between the atoms (without a sample's shape). Half the change in each element's spin–orbit energy is Li +0.000, Mn −0.003, Ir +0.326, H +0.000. That splits what two elements cause together equally between them, and would add up to the first part if second order were exact.", "Orbital moments are means over a site's atoms, projected on orthogonalised (Löwdin) atomic orbitals, in second variation, and positive where parallel to the atom's spin.", "The dipolar part is summed over the spin density of the run without spin–orbit coupling. It leaves out each atom's field on itself, taking an atom to be all the points that lie nearest to it.", "In its projected form, r²SCAN sees the spin density only along the direction that is being tested, so a tilt of the spins away from that direction has no exchange field.", "The finest k-mesh has 512 points, with a smearing of 0.05 eV. The directions are compared by their free energies at that smearing. The PAW data and the cutoff, of 627 eV, are the defaults of the DFT code.", "The remaining notes are on the crystal's structure and ground state.", "Without a U, the gap in r²SCAN of a compound with moments on an open d shell can be several times too narrow."]}, "run_times": {"this_property": ["r²SCAN single point (18 atoms, 64 k-points, spin-polarised): 13 s on 4 vCPUs (Intel Xeon).", "NumPy and SciPy, dipolar sum over the spin density: 14 s on 4 vCPUs (Intel Xeon).", "r²SCAN single point with force-theorem magnetic anisotropy, continued from the converged state, 2 runs (18 atoms, 64 k-points, spin-polarised): 32 s and 90 s (512-point k-mesh for the non-self-consistent bands) on 4 vCPUs (Intel Xeon).", "Together these used 9.9 vCPU-minutes."]}}